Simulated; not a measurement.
{"formula": "K3B6O10Cl", "space_group": "R3m", "property": "relaxed structure and ground state", "method": {"name": "r²SCAN+rVV10", "program": "dft", "in_general": "The crystal is relaxed with density functional theory in a plane-wave PAW code, using r²SCAN+rVV10, with spin. That is r²SCAN, a meta-GGA functional, with the nonlocal rVV10 term for dispersion forces. DFT starts from a learned potential's guess (PET-MAD or PET-OMat) where that lies near the starting structure, and from the starting structure too where the guess goes far. A few collinear magnetic orders are tried wherever a moment survives, and the relaxation keeps the starting symmetry unless such an order lowers it. All this is at 0 K, for perfectly ordered crystals, without zero-point energy, spin–orbit coupling or a Hubbard U."}, "values": {"volume_Å3_per_atom": 12.75, "density_g_per_cm3": 2.46, "formation_energy_eV_per_atom": -2.596, "cohesive_energy_eV_per_atom": 6.11, "band_gap_eV": 6.05, "least_direct_gap_eV": 6.05, "magnetic_order": "none"}, "structure": {"cell": {"a": 10.049, "c": 8.748}, "sites": [["K", "9b", 0.154, 0.846, 0], ["B", "9b", 0.1512, 0.8488, 0.5555], ["B", "9b", 0.2462, 0.7538, 0.3362], ["O", "3a", 0, 0, 0.6585], ["O", "9b", 0.2241, 0.7759, 0.4958], ["O", "18c", 0.0987, 0.4312, 0.2578], ["Cl", "3a", 0, 0, 0.213]], "relaxed_in": "r²SCAN+rVV10", "starting_structure": "a measured one from the Crystallography Open Database", "before_relaxation": {"space_group": "R3m", "cell": {"a": 10.062, "c": 8.836}, "sites": [["K", "9b", 0.1538, 0.8462, 0], ["B", "9b", 0.1508, 0.8492, 0.5546], ["B", "9b", 0.2459, 0.7541, 0.336], ["O", "3a", 0, 0, 0.6602], ["O", "9b", 0.2232, 0.7768, 0.4936], ["O", "18c", 0.0991, 0.4316, 0.2577], ["Cl", "3a", 0, 0, 0.2112]]}}, "measured": ["Measured at an unlisted temperature: a = 10.062 Å and c = 8.836 Å (Wu et al., Journal of the American Chemical Society, 2011; COD 4106144). The relaxed volume is 1.2% smaller. In the measured cell, the relaxed fractional coordinates put every atom within 0.03 Å of its measured place."], "notes_on_the_results": {"notes": ["Relaxed K₃B₆O₁₀Cl: space group R3m, 20 atoms in the primitive cell, 12.75 Å³ per atom, 2.46 g/cm³", "Neighbours: K has 6 O (2 at 2.75, 2 at 2.76 and 2 at 2.82 Å) and 2 Cl at 3.26 and 3.29 Å. B1 has 3 O (2 at 1.36 and 1 at 1.37 Å). B2 has 4 O (1 at 1.45, 2 at 1.46 and 1 at 1.52 Å). O1 has 3 B at 1.52 Å. O2 and O3 have 2 B at 1.36 to 1.46 Å (124 to 128° apart) and 2 K at 2.75 to 2.82 Å. Cl has 6 K (3 at 3.26 and 3 at 3.29 Å). The shortest K–B distance is 3.11 Å.", "Formation energy: −2.596 eV per atom, from bcc K (space group Im-3m), α-rhombohedral B (space group R-3m), O₂ molecules and Cl₂ molecules.", "Magnetism: no moments survive from a start with parallel spins.", "Band gap (r²SCAN+rVV10): 6.05 eV, direct, at Γ."]}, "run_times": {"this_calculation": ["r²SCAN+rVV10 single point, 2 runs (20 atoms): 14 s (54 k-points, spin-polarised) and 14 s (160 k-points) on 4 vCPUs (AMD EPYC).", "r²SCAN+rVV10 relaxation (20 atoms, 54 k-points, 6 steps): 7 s on 16 vCPUs (AMD EPYC).", "r²SCAN+rVV10 single point with band energies (20 atoms, 54 k-points, bands at 44 k-points): 27 s on 16 vCPUs (AMD EPYC).", "r²SCAN+rVV10 single point with band energies (20 atoms, 54 k-points, bands at 3 k-points): 7 s on 4 vCPUs (AMD EPYC).", "Together these used 11 vCPU-minutes."]}}